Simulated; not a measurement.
{"formula": "RbClO3", "space_group": "R3m", "property": "infrared spectrum", "method": {"name": "r²SCAN, from the harmonic vibrations at Γ and the Born charges", "program": "dft", "known_error": "In our tests of r²SCAN on 200 measured infrared and Raman lines of 41 crystals, half of the frequencies were within 1.6% and nine in ten within 7%, soft ones worst, but no intensity was compared with a measurement."}, "notes": ["By symmetry, the optical modes are 3A1 + 4E, seen in both Raman and infrared spectra; and A2, seen in neither.", "Only a few kinds of bond are examined in naming a mode's motion, so it may also stretch others.", "The lines are at their harmonic, transverse frequencies. Stability away from Γ wasn't calculated. Intensities are areas, averaged over directions and for a mole of the formula as it's written. A relative one has the largest as 100, and is null where symmetry forbids the line. Brackets give the direction of the field that is absorbed. Only the main shares of the kinetic energy are given.", "The remaining notes are on the crystal's structure and ground state.", "The gap in r²SCAN is typically 20 to 30% too narrow, by our tests."], "caution": "The crystal's structure or ground state is in some doubt; see the notes after the results.", "structure": {"cell": {"a": 6.077, "c": 8.113}, "sites": [["Rb", "3a", 0, 0, 0], ["Cl", "3a", 0, 0, 0.4665], ["O", "9b", 0.1314, 0.8686, 0.3961]], "relaxed_in": "r²SCAN", "starting_structure": "a measured one from the Crystallography Open Database"}, "values": {"infrared_active_lines": 7, "strongest_line_cm-1": 945, "its_intensity_km_per_mol": 1265, "total_intensity_km_per_mol": 1561, "highest_polar_longitudinal_frequency_cm-1": 1021, "lines": [{"frequency_cm-1": 79, "symmetry": "A1 (∥ c)", "relative_intensity": 3, "raman_active": true, "kinetic_energy": "Rb 49%, O 29%, Cl 21%"}, {"frequency_cm-1": 102, "symmetry": "E (⊥ c)", "relative_intensity": 6, "raman_active": true, "kinetic_energy": "Rb 49%, O 29%, Cl 21%"}, {"frequency_cm-1": 130, "symmetry": "A2", "relative_intensity": null, "raman_active": false, "kinetic_energy": "O 100%", "motion": "turns ClO₃ groups"}, {"frequency_cm-1": 147, "symmetry": "E (⊥ c)", "relative_intensity": 0, "raman_active": true, "kinetic_energy": "O 94%", "motion": "turns ClO₃ groups"}, {"frequency_cm-1": 480, "symmetry": "E (⊥ c)", "relative_intensity": 5, "raman_active": true, "kinetic_energy": "O 87%", "motion": "bends ClO₃ groups"}, {"frequency_cm-1": 609, "symmetry": "A1 (∥ c)", "relative_intensity": 4, "raman_active": true, "kinetic_energy": "O 69%, Cl 31%", "motion": "bends ClO₃ groups"}, {"frequency_cm-1": 938, "symmetry": "A1 (∥ c)", "relative_intensity": 5, "raman_active": true, "kinetic_energy": "O 73%, Cl 27%", "motion": "stretches Cl–O symmetrically"}, {"frequency_cm-1": 945, "symmetry": "E (⊥ c)", "relative_intensity": 100, "raman_active": true, "kinetic_energy": "O 61%, Cl 39%", "motion": "stretches Cl–O antisymmetrically"}]}, "ground_state": {"method": "r²SCAN", "program": "dft", "energy_above_hull_meV_per_atom": 97, "magnetic_order": "none"}, "notes_on_the_results": {"notes": ["The Born charges, as means over directions and each element's atoms, are 1.25 for Rb, 2.28 for Cl and −1.18 for O. A line's dipole needn't follow from the mean Born charges, since their principal values run from 1.03 to 2.90 for Cl and from −2.09 to −0.63 for O.", "The remaining notes are on the crystal's structure and ground state.", "Learned potentials relaxed some other structures of this formula and put them higher, and DFT didn't calculate them, so one may still be lower."]}, "run_times": {"this_property": ["r²SCAN DFPT Γ-point phonons, permittivity and Born charges with their ground state (5 atoms, 108 k-points, further k-points of its own for the field's response): 20 s on 4 vCPUs (Intel Xeon)."]}}